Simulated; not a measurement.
{"formula": "Mg4Sb2O9", "space_group": "P-3c1", "property": "point defect", "of": {"defect": "Mg on Sb's site"}, "method": {"name": "r²SCAN supercell at one k-point, searched from several starting structures in PBEsol, corrected for its size, and set against HSE06's band edges", "program": "VASP 6.6.1, with our DFT code for the band edges and the permittivity, and pydefect 0.10.1 for the correction", "known_error": "This sort of defect wasn't checked systematically, but donors' levels deeper than 0.1 eV were 0.4 eV from measured ones on average, and anion vacancies' 0.6 eV, and localised holes were up to 0.8 eV too deep; formation energies were 0.5 eV off for Schottky and Frenkel pairs, nearly all in halides, and a like calculation of neutral oxygen vacancies was 0.8 eV off."}, "notes": ["Charges from +3 to −3 were calculated, in a supercell of 120 atoms whose images lie 10.3 Å apart. There, at one mean-value k-point, away from Γ, VASP relaxed 29 defect structures with PBEsol, and then, with r²SCAN, the best at each charge that the defect held. A relaxation stops, often at its first step in the second functional, once it is predicted to gain under 4 meV more in the first or 8 meV in the second, and that gain is counted. One that runs out of steps may have up to 50 meV left. The size correction (after Kumagai and Oba) uses a static permittivity of 8.3 to 11.1 by axis.", "The remaining notes are on the crystal's structure and ground state.", "The gap in r²SCAN is typically 20 to 30% too narrow, by our tests."], "caution": "Some of these results are doubtful; see the notes after them.", "values": {"host_band_gap_eV": 4.82, "stable_charges": [-1, -2, -3], "further_charges_may_be_stable": true, "transition_levels": [{"charges": "-1/-2", "above_valence_band_eV": null, "below_conduction_band_eV": null}, {"charges": "-2/-3", "above_valence_band_eV": 3.52, "below_conduction_band_eV": 1.3, "kind": "hole localised at the defect"}], "formation_energy_with_fermi_level_at_valence_band_top_eV": {"-1": null, "-2": 9.38, "-3": 12.9}, "formation_energy_with_fermi_level_in_mid_gap_eV": null, "growth_for_these_energies": {"favours_the_defect": "most", "chemical_potentials_from_elements_at_0_K_eV": {"Mg": -4.85, "Sb": -3.17}, "in_equilibrium_with": ["O₂ gas at 1000 K and 1 bar", "solid MgO from the Materials Project"]}, "opposite_growth": {"chemical_potentials_from_elements_at_0_K_eV": {"Mg": -3.91, "Sb": -0.52}, "in_equilibrium_with": ["solid MgSb₂O₆ from the Materials Project", "solid MgSb₂O₄ from the Materials Project"], "adds_to_formation_energy_eV": 1.71}, "unpaired_electrons": {"-1": 2, "-2": 1, "-3": 0}}, "structure": {"cell": {"a": 5.169, "c": 13.962}, "sites": [["Mg", "4d", "1/3", "2/3", 0.0175], ["Mg", "4d", "1/3", "2/3", 0.3131], ["Sb", "4c", 0, 0, 0.1441], ["O", "6f", 0.2864, 0, 0.25], ["O", "12g", 0.0288, 0.3525, 0.9144]], "relaxed_in": "r²SCAN", "starting_structure": "a calculated one from the Alexandria database"}, "ground_state": {"method": "r²SCAN", "program": "our DFT code", "energy_above_hull_meV_per_atom": 0, "magnetic_order": "none"}, "notes_on_the_results": {"notes": ["Aligned by the mean electrostatic potential, HSE06's valence-band top lies 0.87 eV below r²SCAN's, and its conduction-band bottom 0.27 eV above r²SCAN's, whose gap is 3.68 eV with the supercell's settings. These values leave out spin–orbit coupling, which hardly changes the ground state's gap. Unless it is said below, a deep level stays put while those edges move, so its depth changes by that edge's shift.", "At the level (−2/−3) the hole is localised on a single O (one with 4 Mg neighbours). Its energy is taken from the orbital that it empties, in the distorted cell with that orbital filled, since r²SCAN would spread it out, and moves with the valence-band top from r²SCAN to HSE06.", "At a charge of −3, it has 6 O at 1.98 to 2.30 Å, where Sb had 6 O at 1.93 to 2.09 Å. At a charge of −1, with two unpaired electrons and 84% of the atoms' spin on three O, it has 6 O at 2.03 to 2.12 Å, where Sb had 6 O at 1.93 to 2.09 Å. At a charge of 0, with three unpaired electrons and 80% of the atoms' spin on three O, it has 6 O at 2.02 to 2.08 Å, where Sb had 6 O at 1.93 to 2.09 Å. At a charge of −2 the defect has the localised hole. 80% of its orbital is on one O. The O's 4 bonds to Mg, of 1.93 to 1.99 Å, lengthen by between 0.08 and 0.16 Å.", "The following capture's numbers are only for information, and aren't settled, since the energy of one of its two charges isn't. At a charge of 0 the defect can capture an electron from the conduction-band bottom, which frees 2.98 eV. The atoms then move, by 1.4 amu^½ Å in mass-weighted distance, and give 0.74 eV to phonons, so the emission peaks at 2.24 eV. Of that relaxation, 0.30 eV is the correction for the cell's size, mostly for the ions' polarisation beyond it. The motion and its forces are only those within the cell. By the forces that set off that motion, the phonons' mean energy is 63 meV, and so the Huang–Rhys factor is 12. That makes the band 0.51 eV wide at half its height in the cold, and 0.55 eV at 300 K. The two states' parabolas cross 1.7 eV up, which is the classical barrier to capture without light. Any error in HSE06's gap passes into these energies.", "At a charge of +1, r²SCAN's own state would be stable. It is left out, since this method can't put a further hole's energy on the same footing as the trapped first one's, so the defect may well turn positive.", "These further numbers aren't settled. States at a charge of +2 and +1 aren't counted, since this method can't put a further, loosely held hole on the same footing as the trapped first one. If they are counted, then by r²SCAN's own states, at +3, +2, +1, 0, −1, −2 and −3, without the trapped one, (+2/+1) lies 0.77 eV above the valence-band top, and (+1/0) lies 1.00 eV above the valence-band top.", "At a charge of −1 the second hole comes out 1.46 eV less deep than the first, but from plain r²SCAN, which tends to spread such carriers. So that charge may well lie lower, and its energy and levels aren't settled. That charge may be the lowest in mid-gap, so the energy there isn't settled. By this method a hole also traps itself in the perfect crystal, by 0.73 eV, so no more than the rest of its depth binds it to the defect. Whether a charge more positive than −1 is stable isn't known, since that turns on an energy that this method can't give.", "These numbers aren't settled, and are only for information. With the Fermi level at the valence-band top, the formation energy came out at 5.47 eV at a charge of 0 and 7.32 eV at −1. Counted from the valence-band top, the runs put the level (0/−1) at 1.84 eV and the level (−1/−2) at 2.06 eV. In mid-gap the formation energy came out at 4.56 eV.", "O₂ is taken as no richer than at 1000 K and 1 bar, and all else is at 0 K. With the Fermi level less than 0.52 eV below the conduction-band bottom its energy is below zero, so it would form until it had pushed the Fermi level back.", "The size correction reaches 2.3 eV, so the energy at a charge of −3 is less sure. Each charge's spin was chosen at a k-point that splits degenerate levels, and in PBEsol unless another came close there, so a higher one may be the true one. Only the nearest neighbours are listed, so longer bonds may be left out. HSE06 often makes so wide a gap too narrow, by a few tenths of an eV or, in the widest, by over 2 eV, so levels may lie further from one edge or both than is given, and one just inside the true gap may be missed. The edges' error also passes into the formation energies of charged states, and of those with a shallow or localised carrier."]}, "run_times": {"this_property": ["Our DFT code, HSE06 single point (30 atoms, 36 k-points): 46 s on 16 vCPUs (AMD EPYC).", "Our DFT code, r²SCAN single point with band energies (30 atoms, 72 k-points, bands at 4 k-points): 16 s on 4 vCPUs (AMD EPYC).", "Our DFT code, r²SCAN DFPT Γ-point phonons, permittivity and Born charges with their ground state (30 atoms, 36 k-points, further k-points of its own for the field's response): 64 s on 16 vCPUs (AMD EPYC).", "pydefect, finite-size charge corrections, 39 runs: 2 to 5 s each on 4 vCPUs, summing to 99 s.", "Its runs, timed or not, include those on the perfect crystal, and any on an element, but not those behind its hull of competing phases."]}}